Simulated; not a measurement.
{"formula": "CrVF6", "space_group": "R-3", "property": "magnetic ground state among collinear orders", "method": {"name": "r²SCAN+U (U = 1 eV on Cr and 1 eV on V)", "program": "dft", "known_error": "On oxides and halides with a U in our tests, it told rightly whether a magnet has a net moment or is an antiferromagnet in 158 of 184, missed measured ordered moments by 0.3 μB on average, and gave an order to 10 of 11 that really have none. Its competing phases and elements may have used one too. Put on one zero, their energies agreed within 0.13 meV per atom in nine of ten, but about one magnetic run in fifty ended in another state."}, "notes": ["The moments are spins alone, and a site's is that within a sphere whose radius is about 0.4 of its atom's shortest bond.", "In our tests on five chlorides and bromides, the gap in r²SCAN with a U was up to 1.5 eV too narrow. We have tested no fluoride, whose gap may be several eV too narrow."], "caution": "Some of these results are doubtful; see the notes after them.", "structure": {"cell": {"a": 4.985, "c": 13.385}, "sites": [["Cr", "3a", 0, 0, 0], ["V", "3b", 0, 0, 0.5], ["F", "18f", 0.002, 0.3743, 0.749]], "relaxed_in": "r²SCAN+U (U = 1 eV on Cr and 1 eV on V)", "starting_structure": "a calculated one from the Alexandria database"}, "values": {"magnetic_order": "ferromagnetic", "kind_of_order_is_decided_in_this_method": true, "net_moment_μB_per_formula_unit": 5.0, "magnetisation_T": 0.61, "site_moments_μB": {"Cr": 2.44, "V": 1.55}, "list_of_orders": [{"order": "parallel spins", "energy_meV_per_magnetic_atom": 0}, {"order": "spins opposed in 1/6 of the Cr–V pairs at 3.64 Å, 1/3 of the V–V pairs at 4.98 Å and 1/3 of the Cr–Cr pairs at 5.31 Å", "energy_meV_per_magnetic_atom": 1.6}, {"order": "spins opposed in 1/3 of the Cr–V pairs at 3.64 Å, 2/3 of the V–V pairs at 4.98 Å and 2/3 of the Cr–Cr pairs at 5.31 Å", "energy_meV_per_magnetic_atom": 2.7}, {"order": "Cr opposed to V (spins opposed in all of the Cr–V pairs at 3.64 Å, none of the V–V pairs at 4.98 Å and none of the Cr–Cr pairs at 5.31 Å)", "energy_meV_per_magnetic_atom": 8.7}]}, "ground_state": {"method": "r²SCAN+U", "program": "dft", "energy_above_hull_meV_per_atom": 0}, "notes_on_the_results": {"notes": ["By their coarse meshes of k-points, the list's energies can be several meV off.", "The pairs that F bridges at over 140° are Cr–F–V at 3.64 Å (142°).", "This is the lowest state found from ten collinear starts. The list's distances and energies, per Cr or V atom, are from rougher runs with fewer k-points, on the structure relaxed from parallel spins. With the two compared states relaxed and with the full k-points, the best other state of short period lies 2.1 meV per Cr or V atom higher. An order that turns over less often, as with two layers up and two down, lies closer to parallel spins, at +1.2 meV per Cr or V atom with the full k-points, but isn't counted as the best other state. The list leaves out further states, from +4.4 up.", "The electrons with a U may settle in several states, and this is the lowest that a search found in this cell."]}}